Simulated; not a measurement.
{"formula": "Sc6MnSb2", "space_group": "P-62m", "property": "Bader charges", "method": {"name": "r²SCAN, with Bader's analysis of the density", "program": "our DFT code", "known_error": "In our tests on over 100 crystals, our DFT code's and VASP's mean charges of an element differed by 0.01 e in the median, and by about 0.3 e at most, in perchlorates, where our DFT code's match a calculation with all the electrons."}, "notes": ["Sites are numbered by element in the order of the structure's list, and are given only where an element's atoms differ by 0.05 e or more.", "A Bader charge is not an oxidation state: in a salt it's usually smaller, and in an alloy it also counts how the atoms share the space.", "Our own script averages the atoms' charges, and gives any maximum of the density on a bond between two like atoms of a non-metal or metalloid to those atoms.", "Electrons between the atoms, as in an electride, count as an atom's unless the density has a maximum there.", "The values leave out spin–orbit coupling.", "The remaining notes are on the crystal's structure and ground state.", "r²SCAN can give a metal moments that are too large, or that the real one lacks, and can choose the wrong order."], "structure": {"cell": {"a": 7.59, "c": 4.122}, "sites": [["Sc", "3f", 0.4004, 0, 0], ["Sc", "3g", 0.7629, 0, 0.5], ["Mn", "1a", 0, 0, 0], ["Sb", "2d", "1/3", "2/3", 0.5]], "relaxed_in": "r²SCAN", "starting_structure": "a calculated one, made by putting other elements into a structure from the Materials Project or the Crystallography Open Database and relaxing it with the learned potential PET-OMat"}, "values": {"mean_charges_e": {"Sc": 1.26, "Mn": -3.16, "Sb": -2.19}, "charges_of_unlike_sites_e": {"Sc1": 1.31, "Sc2": 1.2}, "mean_basin_volumes_Å3": {"Sc": 14.4, "Mn": 38.5, "Sb": 40.4}}, "ground_state": {"method": "r²SCAN", "program": "our DFT code", "energy_above_hull_meV_per_atom": 0, "magnetic_order": "ferrimagnetic"}, "run_times": {"this_property": ["Our DFT code, r²SCAN single point with Bader charges (9 atoms, 588 k-points, spin-polarised): 2.3 min on 4 vCPUs (AMD EPYC)."]}}